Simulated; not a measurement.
{"formula": "BaFe2S4", "space_group": "I4/m", "property": "surface energy and band edges", "of": {"face": "(3 1 0)", "terminations": ["half a plane of S, with half a plane of S at 0.22 Å and 2 Fe at 1.36 Å beneath it as cut", "half a plane of S, with Ba at 0.13 Å, half a plane of S at 0.22 Å and 2 Fe at 1.36 Å beneath it as cut"]}, "method": {"name": "r²SCAN on a slab", "program": "dft"}, "notes": ["The cut isn't flat, but goes round some atoms.", "The cut breaks 18.3 Ba–S (3.31 to 3.69 Å) bonds per nm², for the two new faces together.", "The slab's two sides differ, so its energy and stress are their means, and any pair of numbers is in the order of the terminations.", "The slab is bare and stoichiometric. A learned potential (PET-OMat) chose its cut.", "The remaining notes are on the crystal's structure and ground state.", "A real form can lie above another if it is made at high pressure or temperature. DFT can also misrank two forms, as r²SCAN puts rutile above anatase, and hcp Co above bcc.", "r²SCAN can choose the wrong magnetic order, or give one to a crystal that really has none."], "caution": "Some of these results are doubtful; see the notes after them.", "values": {"mean_surface_energy_J_per_m2": null, "ionisation_energy_eV": null, "electron_affinity_eV": null}, "structure": {"cell": {"a": 7.752, "c": 5.351}, "sites": [["Ba", "2a", 0, 0, 0], ["Fe", "4d", 0, 0.5, 0.25], ["S", "8h", 0.1945, 0.3801, 0]], "relaxed_in": "r²SCAN", "starting_structure": "a calculated one from the Materials Project", "slab": {"atoms": 56, "thickness_A": 19.6, "surface_cell": {"a": 5.35, "b": 12.55, "gamma": 77.7}}}, "ground_state": {"method": "r²SCAN", "program": "dft", "energy_above_hull_meV_per_atom": 9, "magnetic_order": "antiferromagnetic"}, "notes_on_the_results": {"notes": ["As cut, the slab has an electric field inside, from a polar cut or from charge that passes between its sides, and it wasn't relaxed. Another termination of this face needn't have one. Such a field tilts a slab's levels, and makes its energy depend on its thickness. So its figures are unreliable, and none is given as a value.", "The remaining notes are on the crystal's structure and ground state.", "The crystal lies 9 meV per atom above another structure of this formula, one from the Materials Project in space group I422.", "Without a U, the gap in r²SCAN of a compound with moments on an open d shell can be several times too narrow."], "on_the_method": {"known_error": "None applies, since it gives no value."}}, "run_times": {"this_property": ["The learned potential PET-OMat, first guess at the structure, which DFT may not use (7 atoms): 7 s on 4 vCPUs (AMD EPYC).", "The learned potential PET-OMat, screening and relaxations of candidate slabs, 4 runs (at most 96 atoms): from 77 s (1 face) to 4.9 min (14 faces) on 16 vCPUs, summing to 11 min.", "r²SCAN relaxation in a fixed cell, 3 runs (spin-polarised, cell with vacuum): from 30 s (21 atoms, 9 k-points, 6 steps) to 94 s (42 atoms, 6 k-points, 8 steps) on 16 vCPUs (AMD EPYC), summing to 2.8 min.", "r²SCAN single point, 10 runs (spin-polarised): from 14 s (14 atoms, 60 k-points) to 22 min (56 atoms, 55 k-points, cell with vacuum) on 16 vCPUs (AMD EPYC), summing to 42 min.", "r²SCAN single point, 4 runs (spin-polarised): from 16 s (7 atoms, 80 k-points) to 29 s (21 atoms, 6 k-points, cell with vacuum) on 4 vCPUs (AMD EPYC), summing to 81 s.", "r²SCAN single point with band energies (35 atoms, 12 k-points, bands at 22 k-points, spin-polarised, cell with vacuum): 90 s on 16 vCPUs (AMD EPYC).", "r²SCAN single point with band energies (7 atoms, 45 k-points, bands at 1 k-point, spin-polarised): 7 s on 4 vCPUs (AMD EPYC).", "HSE06 single point with band energies (7 atoms, 45 k-points, bands at 5 k-points, spin-polarised): 26 s on 16 vCPUs (AMD EPYC).", "HSE06 single point (21 atoms, 6 k-points, spin-polarised, cell with vacuum): 63 s on 16 vCPUs (AMD EPYC).", "Together these used 16 vCPU-hours.", "These runs were for 4 cuts of its faces together."]}}